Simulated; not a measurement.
{"formula": "Ba3LaNb2O9", "space_group": "P-3m1", "property": "plasma frequency and Fermi velocity", "method": {"name": "r²SCAN", "program": "The DFT code and BoltzTraP2 26.3.1", "known_error": "In our tests on 28 metals, its plasma frequencies missed the measured ones by 13% in the median and were mostly too high, most of all in the magnets Fe and FeSn, at 1.7 and 2.6 times the measured."}, "notes": ["BoltzTraP2 interpolated the bands from 101 irreducible k-points. The sums over the Fermi surface are at 300 K, without spin–orbit coupling. The plasma frequency is Drude's, unscreened. All electrons are taken to have one mean free path λ, which isn't calculated. Correlations that make electrons heavier are left out.", "These are the figures of the magnetic order that is given, and can change much with that order.", "The remaining notes are on the crystal's structure and ground state.", "Without a U, r²SCAN can turn an insulating oxide or halide with moments into a metal.", "r²SCAN can give a metal moments that are too large, or that the real one lacks, and can choose the wrong order."], "caution": "The crystal's structure or ground state is in some doubt; see the notes after the results.", "structure": {"cell": {"a": 5.983, "c": 7.55}, "sites": [["Ba", "1a", 0, 0, 0], ["Ba", "2d", "1/3", "2/3", 0.3076], ["La", "1b", 0, 0, 0.5], ["Nb", "2d", "1/3", "2/3", 0.8409], ["O", "3e", 0.5, 0, 0], ["O", "6i", 0.1772, 0.8228, 0.6954]], "relaxed_in": "r²SCAN", "starting_structure": "a calculated one from the Alexandria database"}, "values": {"plasma_frequency_eV": 2.34, "rms_fermi_velocity_1e5_m_per_s": 3.48, "resistivity_times_mean_free_path_1e-16_ohm_m2": 32.1, "lowest_plasma_frequency_eV": 2.13, "highest_plasma_frequency_eV": 2.44, "resistivity_times_mean_free_path_along_best_axis_1e-16_ohm_m2": 30.3, "resistivity_times_mean_free_path_along_worst_axis_1e-16_ohm_m2": 36.5, "spin_polarisation_of_current_percent": 17}, "ground_state": {"method": "r²SCAN", "program": "dft", "energy_above_hull_meV_per_atom": 34, "magnetic_order": "ferromagnetic", "kind_of_order_is_decided_in_this_method": false}, "notes_on_the_results": {"notes": ["The plasma frequency is 2.44 eV in the ab plane and 2.13 along c, with a root mean square of 2.34.", "The resistivity times λ is 30.3 × 10⁻¹⁶ Ω m² in the ab plane and 36.5 along c, with a harmonic mean of 32.1.", "The mean plasma frequency is 1.79 eV for the majority spin and 1.50 eV for the minority spin, which add in squares. In these sums the two spins have 0.14 and 0.13 states per eV and atom, with root-mean-square velocities of 3.66 and 3.27 × 10⁵ m/s. With one relaxation time, the current's spin polarisation is 17%, in favour of the majority spin.", "The remaining notes are on the crystal's structure and ground state.", "The magnetic order is undecided, since the lowest states are too close to rank with confidence.", "The ground state's Fermi level lies about 0.4 eV above a gap of about 3.2 eV, with 1 electron between them for every 15 atoms."]}, "run_times": {"this_property": ["r²SCAN single point with band energies, 3 runs (15 atoms, 525 k-points, spin-polarised): from 25 s (bands at 50 k-points) to 41 s (bands at 320 k-points) on 16 vCPUs (AMD EPYC), summing to 96 s.", "BoltzTraP2, band interpolation and Boltzmann transport, 2 runs (15 atoms, 6 bands): 3 s (50 irreducible k-points) and 3 s (101 irreducible k-points) on 4 vCPUs (AMD EPYC).", "Together these used 26 vCPU-minutes."]}}